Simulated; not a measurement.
{"material": "ScNiSi on diamond(111)", "family": "contacts to diamond", "design": {"semiconductor": "diamond", "face": "(111)", "contact": "ScNiSi", "termination": null}, "name": "ScNiSi on diamond(111)", "semiconductor": "diamond", "semiconductor_face": "(111)", "contact": "ScNiSi", "contact_structure": "relaxed from COD 1523283", "contact_space_group": "Pnma", "spin": "none, so any magnetic order is left out", "terminating_element": null, "segregated_element": null, "method": "Periodic cells of alternating semiconductor and contact, each with two interfaces and its own orientation of the contact, which takes the strain. The learned potential PET-MAD chose each cell's endings and arrangement. Our DFT code then relaxed all but the semiconductor's middle in r²SCAN (PAW, 480 eV). A barrier joins r²SCAN's Fermi level to the bulk's HSE06 band edges through the electrostatic potential in that middle, with spin–orbit coupling in the valence edge. It and the interface energy are means of the cell's two interfaces. The interface energy is against the bulk semiconductor and the strained contact, whose strain energy is the learned potential's, at the chemical potentials given, which are in the middle of any range that is left free, and against the pure element for any added atoms. That with no reservoir has each cell at the potentials that favour it least, of those that the two crystals allow. A relaxation has settled once its forces are under 0.12 eV/Å and the next step promises under 0.03 eV, or once they are under 0.35 eV/Å and two steps have gained under 0.03 eV.", "check_against_measurements": {"summary": "This method failed its comparison with measurements on such contacts. Against published hole barriers of 38 contacts on bare or terminated diamond, it was 0.62 eV off (root mean square), and 0.31 eV too high on average. The difference between two contacts or terminations was 0.66 eV off, which ties with the 0.67 eV of predicting none. Compounds and interface energies are unchecked. That comparison came before terminated faces were made to keep their order, and a rerun of most of those cases was no better. The calculated gap is 5.30 eV, against a measured 5.47 (as quoted by Baumann and Nemanich, Journal of Applied Physics 83, 2072, 1998). So these values are this method's, and aren't known to be a real contact's.", "properties": {}}, "notes": ["every interface is clean and at 0 K; the search lets the outer 3 to 4 Å of each crystal mix, which for a reactive metal can take up most or all of the contact, as that may be only 11 Å thick", "the search is short and can miss the lowest arrangement, and the barriers have no image lowering or band bending", "the k-mesh is shifted to leave out the zone's centre, so states at a band's very edge aren't sampled; a negative barrier means that the Fermi level lies in the band, and its size is rough", "VASP supplied the band edges' small steps from the k-mesh to the true extrema, and the spin–orbit shift"], "electron_barrier_eV": 4.02, "hole_barrier_eV": 1.27, "hse06_band_gap_eV": 5.3, "interface_energy_J_per_m2": 3.12, "interface_energy_with_no_reservoir_J_per_m2": 4.31, "values_are": "means over the cells", "cells_without_a_result": 0, "barrier_standard_error_eV": 0.1, "barrier_standard_error_is": "from the 0.14 eV by which such a contact's cells usually scatter", "chemical_potentials_against_the_elements_eV": {"C": 0.0, "Sc": -0.92, "Ni": -0.92, "Si": -0.92}, "cells": [{"contact_face": "(001)", "contact_strains_percent": [2.0, -5.3], "area_angstrom2": 49.4, "formula": "C162Ni12Sc16Si12", "electron_barrier_eV": 4.02, "hole_barrier_eV": 1.27, "interface_energy_J_per_m2": 3.36, "k_mesh": [4, 4, 1], "largest_force_eV_per_angstrom": 0.327, "relaxation_settled": true, "thickest_mixed_layer_angstrom": 0.0, "contact_atoms": 40, "contact_atoms_over_3.6_angstrom_from_the_semiconductors": 26, "structure_from_the_learned_potential": {"lattice_angstrom": [[7.553, 0.0, 0.0], [-3.777, 6.541, 0.0], [2.927, 0.958, 31.547]], "species": ["Si", "Si", "Ni", "Ni", "Ni", "Ni", "Si", "Si", "Sc", "Sc", "Sc", "Sc", "C", "C", "C", "C", "C", "C", "C", "C", "C", "C", "C", "C", "C", "C", "C", "C", "C", "C", "C", "C", "C", "C", "C", "C", "C", "C", "C", "C", "C", "C", "C", "C", "C", "C", "C", "C", "C", "C", "C", "C", "C", "C", "C", "C", "C", "C", "C", "C", "C", "C", "C", "C", "C", "C", "C", "C", "C", "C", "C", "C", "C", "C", "C", "C", "C", "C", "C", "C", "C", "C", "C", "C", "C", "C", "C", "C", "C", "C", "C", "C", "C", "C", "C", "C", "C", "C", "C", "C", "C", "C", "C", "C", "C", "C", "C", "C", "C", "C", "C", "C", "C", "C", "C", "C", "C", "C", "C", "C", "C", "C", "C", "C", "C", "C", "C", "C", "C", "C", "C", "C", "C", "C", "C", "C", "C", "C", "C", "C", "C", "C", "C", "C", "C", "C", "C", "C", "C", "C", "C", "C", "C", "C", "C", "C", "C", "C", "C", "C", "C", "C", "C", "C", "C", "C", "C", "C", "C", "C", "C", "C", "C", "C", "Sc", "Sc", "Sc", "Sc", "Si", "Si", "Ni", "Ni", "Ni", "Ni", "Si", "Si", "Sc", "Sc", "Sc", "Sc", "Si", "Si", "Ni", "Ni", "Ni", "Ni", "Si", "Si", "Sc", "Sc", "Sc", "Sc"], "cartesian_positions_angstrom": [[5.33, 0.85, -12.918], [3.39, 4.176, -12.928], [-2.078, 5.441, -12.715], [-0.097, 2.009, -12.702], [4.906, 2.834, -12.117], [3.069, 6.122, -11.9], [-0.71, 3.945, -11.8], [1.178, 0.671, -11.218], [0.046, 6.199, -10.428], [1.615, 3.468, -10.429], [6.363, 1.867, -10.13], [4.804, 4.581, -10.128], [1.244, 5.071, -8.513], [-1.245, 5.118, -8.502], [0.035, 2.902, -8.503], [5.052, 2.913, -8.484], [2.537, 2.902, -8.49], [3.795, 0.741, -8.487], [1.25, 0.72, -8.455], [6.283, 0.686, -8.41], [3.732, 5.09, -8.407], [2.525, 1.449, -8.046], [-1.232, 3.646, -8.023], [1.27, 3.622, -8.01], [0.004, 5.82, -8.011], [-2.528, 5.818, -8.014], [0.003, 1.441, -8.013], [3.779, 3.618, -7.994], [5.037, 1.455, -7.994], [2.494, 5.805, -7.985], [1.259, 3.635, -6.416], [2.512, 1.445, -6.42], [0.006, 5.818, -6.418], [-1.25, 3.633, -6.422], [-2.521, 5.82, -6.411], [3.789, 3.629, -6.408], [2.501, 5.8, -6.407], [5.035, 1.465, -6.411], [0.007, 1.455, -6.412], [-1.254, 2.18, -5.919], [-2.507, 4.361, -5.917], [3.765, 6.541, -5.913], [3.774, 2.177, -5.914], [2.523, -0.004, -5.914], [1.263, 2.182, -5.911], [0.0, 4.363, -5.917], [2.521, 4.352, -5.909], [1.259, 6.547, -5.909], [7.555, 0.003, -4.366], [-1.253, 2.182, -4.367], [-2.512, 4.361, -4.366], [3.776, 2.181, -4.363], [1.259, 2.18, -4.362], [2.517, -0.001, -4.364], [2.52, 4.356, -4.364], [0.003, 4.363, -4.366], [5.034, 0.002, -4.363], [5.04, 2.908, -3.85], [3.778, 5.089, -3.853], [6.297, 0.726, -3.85], [0.004, 2.909, -3.853], [-1.256, 5.088, -3.852], [1.26, 0.727, -3.858], [2.517, 2.905, -3.852], [1.262, 5.089, -3.849], [3.773, 0.726, -3.853], [5.036, 2.907, -2.313], [3.777, 5.088, -2.313], [6.294, 0.727, -2.313], [0.0, 2.907, -2.313], [-1.259, 5.088, -2.313], [1.259, 0.727, -2.313], [2.518, 2.907, -2.313], [1.259, 5.088, -2.313], [3.777, 0.727, -2.313], [-1.259, 3.634, -1.799], [-2.518, 5.814, -1.799], [0.0, 1.454, -1.799], [1.259, 3.634, -1.799], [0.0, 5.814, -1.799], [2.518, 1.454, -1.799], [3.777, 3.634, -1.799], [2.518, 5.814, -1.799], [5.036, 1.454, -1.799], [-1.259, 3.634, -0.257], [-2.518, 5.814, -0.257], [0.0, 1.454, -0.257], [1.259, 3.634, -0.257], [0.0, 5.814, -0.257], [2.518, 1.454, -0.257], [3.777, 3.634, -0.257], [2.518, 5.814, -0.257], [5.036, 1.454, -0.257], [0.0, 4.361, 0.257], [-1.259, 6.541, 0.257], [1.259, 2.18, 0.257], [2.518, 4.361, 0.257], [1.259, 6.541, 0.257], [3.777, 2.18, 0.257], [5.036, 4.361, 0.257], [0.0, 0.0, 0.257], [-1.259, 2.18, 0.257], [0.0, 4.361, 1.799], [-1.259, 6.541, 1.799], [1.259, 2.18, 1.799], [2.518, 4.361, 1.799], [1.259, 6.541, 1.799], [3.777, 2.18, 1.799], [5.036, 4.361, 1.799], [0.0, 0.0, 1.799], [-1.259, 2.18, 1.799], [1.259, 5.088, 2.313], [3.777, 0.727, 2.313], [2.518, 2.907, 2.313], [3.777, 5.088, 2.313], [6.294, 0.727, 2.313], [5.036, 2.907, 2.313], [-1.259, 5.088, 2.313], [1.259, 0.727, 2.313], [0.0, 2.907, 2.313], [1.258, 5.087, 3.854], [3.777, 0.727, 3.853], [2.515, 2.908, 3.853], [3.777, 5.083, 3.855], [6.289, 0.726, 3.848], [5.034, 2.912, 3.856], [-1.26, 5.085, 3.855], [1.256, 0.725, 3.854], [-0.001, 2.909, 3.848], [-1.257, 3.634, 4.364], [-2.518, 5.812, 4.365], [2.513, 1.454, 4.366], [5.035, 1.46, 4.362], [3.775, 3.632, 4.364], [-0.006, 1.454, 4.366], [-0.001, 5.814, 4.361], [1.255, 3.632, 4.366], [2.519, 5.815, 4.357], [5.039, 1.458, 5.905], [-2.519, 5.816, 5.918], [-1.258, 3.631, 5.909], [2.514, 1.45, 5.916], [3.775, 3.631, 5.908], [-0.004, 1.448, 5.918], [2.522, 5.809, 5.905], [0.006, 5.815, 5.908], [1.256, 3.63, 5.914], [5.054, 0.009, 6.398], [-0.003, 4.359, 6.406], [2.52, 4.348, 6.406], [-1.257, 6.537, 6.409], [3.772, 2.182, 6.406], [-2.514, 4.36, 6.416], [-0.001, -0.004, 6.422], [-1.26, 2.181, 6.418], [1.251, 2.174, 6.425], [5.056, 0.011, 7.972], [2.52, 4.359, 7.986], [3.776, 2.18, 7.988], [-0.004, 4.373, 8.008], [-1.251, 6.53, 8.01], [-0.003, -0.01, 8.009], [-1.271, 2.183, 8.006], [1.235, 2.166, 8.022], [5.022, 4.356, 8.044], [1.271, 5.128, 8.402], [3.82, 0.713, 8.405], [-1.256, 5.086, 8.449], [3.76, 5.075, 8.486], [5.017, 2.899, 8.481], [2.504, 2.896, 8.474], [1.242, 0.695, 8.5], [-0.037, 2.907, 8.497], [6.31, 0.736, 8.504], [1.195, 3.95, 10.133], [2.76, 1.226, 10.136], [3.741, 6.154, 10.428], [5.943, 2.341, 10.425], [-1.171, 5.132, 11.232], [0.712, 1.86, 11.794], [0.714, 6.224, 11.911], [2.648, 2.969, 12.12], [2.079, 0.365, 12.717], [0.099, 3.792, 12.708], [4.162, 1.628, 12.936], [2.224, 4.949, 12.93], [4.857, 4.266, 13.394], [6.661, 0.912, 13.621], [1.967, 2.577, 14.492], [0.099, 5.868, 14.475], [1.258, -0.048, 15.008], [-0.649, 3.286, 14.974], [2.977, 5.323, 15.284], [4.889, 2.11, 15.277], [-1.958, 4.652, 16.274], [-0.047, 1.44, 16.265], [3.582, 3.475, 16.577], [5.451, 0.269, 16.542], [2.832, 0.895, 17.079], [0.961, 4.183, 17.06], [3.823, 5.85, 17.929], [5.626, 2.497, 18.165]]}, "structure_relaxed_in_r2scan": {"lattice_angstrom": [[7.553, 0.0, 0.0], [-3.777, 6.541, 0.0], [2.957, 0.976, 31.456]], "species": ["Si", "Si", "Ni", "Ni", "Ni", "Ni", "Si", "Si", "Sc", "Sc", "Sc", "Sc", "C", "C", "C", "C", "C", "C", "C", "C", "C", "C", "C", "C", "C", "C", "C", "C", "C", "C", "C", "C", "C", "C", "C", "C", "C", "C", "C", "C", "C", "C", "C", "C", "C", "C", "C", "C", "C", "C", "C", "C", "C", "C", "C", "C", "C", "C", "C", "C", "C", "C", "C", "C", "C", "C", "C", "C", "C", "C", "C", "C", "C", "C", "C", "C", "C", "C", "C", "C", "C", "C", "C", "C", "C", "C", "C", "C", "C", "C", "C", "C", "C", "C", "C", "C", "C", "C", "C", "C", "C", "C", "C", "C", "C", "C", "C", "C", "C", "C", "C", "C", "C", "C", "C", "C", "C", "C", "C", "C", "C", "C", "C", "C", "C", "C", "C", "C", "C", "C", "C", "C", "C", "C", "C", "C", "C", "C", "C", "C", "C", "C", "C", "C", "C", "C", "C", "C", "C", "C", "C", "C", "C", "C", "C", "C", "C", "C", "C", "C", "C", "C", "C", "C", "C", "C", "C", "C", "C", "C", "C", "C", "C", "C", "Sc", "Sc", "Sc", "Sc", "Si", "Si", "Ni", "Ni", "Ni", "Ni", "Si", "Si", "Sc", "Sc", "Sc", "Sc", "Si", "Si", "Ni", "Ni", "Ni", "Ni", "Si", "Si", "Sc", "Sc", "Sc", "Sc"], "cartesian_positions_angstrom": [[5.318, 0.85, -12.846], [3.378, 4.174, -12.864], [-2.072, 5.453, -12.7], [-0.102, 2.02, -12.701], [4.929, 2.857, -12.06], [3.058, 6.118, -11.836], [-0.701, 3.959, -11.775], [1.16, 0.678, -11.183], [0.068, 6.196, -10.364], [1.62, 3.5, -10.369], [6.37, 1.85, -10.124], [4.785, 4.604, -10.123], [1.241, 5.082, -8.514], [-1.256, 5.109, -8.481], [0.015, 2.904, -8.48], [5.049, 2.919, -8.465], [2.535, 2.903, -8.479], [3.777, 0.751, -8.48], [1.252, 0.726, -8.449], [6.274, 0.682, -8.393], [3.725, 5.099, -8.393], [2.517, 1.459, -8.034], [-1.244, 3.648, -8.01], [1.257, 3.631, -7.999], [-0.007, 5.823, -7.998], [-2.533, 5.826, -8.001], [-0.001, 1.44, -8.003], [3.77, 3.631, -7.998], [5.024, 1.456, -7.998], [2.486, 5.799, -7.99], [1.256, 3.631, -6.423], [2.515, 1.446, -6.431], [0.002, 5.815, -6.422], [-1.251, 3.63, -6.422], [-2.525, 5.815, -6.411], [3.788, 3.632, -6.412], [2.503, 5.802, -6.41], [5.035, 1.461, -6.413], [0.003, 1.448, -6.412], [-1.256, 2.176, -5.915], [-2.51, 4.36, -5.917], [3.765, 6.536, -5.911], [3.776, 2.182, -5.919], [2.515, -0.004, -5.922], [1.262, 2.176, -5.921], [-0.002, 4.361, -5.92], [2.516, 4.352, -5.916], [1.257, 6.544, -5.913], [7.553, -0.004, -4.362], [-1.254, 2.18, -4.365], [-2.513, 4.359, -4.366], [3.776, 2.176, -4.366], [1.262, 2.177, -4.37], [2.52, -0.003, -4.371], [2.518, 4.354, -4.369], [0.004, 4.358, -4.369], [5.034, -0.003, -4.367], [5.037, 2.904, -3.858], [3.777, 5.081, -3.856], [6.293, 0.724, -3.857], [0.004, 2.905, -3.856], [-1.255, 5.086, -3.857], [1.261, 0.724, -3.856], [2.519, 2.905, -3.855], [1.26, 5.084, -3.856], [3.778, 0.724, -3.855], [5.036, 2.907, -2.313], [3.777, 5.088, -2.313], [6.294, 0.727, -2.313], [0.0, 2.907, -2.313], [-1.259, 5.088, -2.313], [1.259, 0.727, -2.313], [2.518, 2.907, -2.313], [1.259, 5.088, -2.313], [3.777, 0.727, -2.313], [-1.259, 3.634, -1.799], [-2.518, 5.814, -1.799], [0.0, 1.454, -1.799], [1.259, 3.634, -1.799], [0.0, 5.814, -1.799], [2.518, 1.454, -1.799], [3.777, 3.634, -1.799], [2.518, 5.814, -1.799], [5.036, 1.454, -1.799], [-1.259, 3.634, -0.257], [-2.518, 5.814, -0.257], [0.0, 1.454, -0.257], [1.259, 3.634, -0.257], [0.0, 5.814, -0.257], [2.518, 1.454, -0.257], [3.777, 3.634, -0.257], [2.518, 5.814, -0.257], [5.036, 1.454, -0.257], [0.0, 4.361, 0.257], [-1.259, 6.541, 0.257], [1.259, 2.18, 0.257], [2.518, 4.361, 0.257], [1.259, 6.541, 0.257], [3.777, 2.18, 0.257], [5.036, 4.361, 0.257], [0.0, 0.0, 0.257], [-1.259, 2.18, 0.257], [0.0, 4.361, 1.799], [-1.259, 6.541, 1.799], [1.259, 2.18, 1.799], [2.518, 4.361, 1.799], [1.259, 6.541, 1.799], [3.777, 2.18, 1.799], [5.036, 4.361, 1.799], [0.0, 0.0, 1.799], [-1.259, 2.18, 1.799], [1.259, 5.088, 2.313], [3.777, 0.727, 2.313], [2.518, 2.907, 2.313], [3.777, 5.088, 2.313], [6.294, 0.727, 2.313], [5.036, 2.907, 2.313], [-1.259, 5.088, 2.313], [1.259, 0.727, 2.313], [0.0, 2.907, 2.313], [1.265, 5.09, 3.856], [3.783, 0.728, 3.856], [2.52, 2.908, 3.858], [3.782, 5.088, 3.855], [6.297, 0.726, 3.856], [5.039, 2.91, 3.855], [-1.256, 5.088, 3.857], [1.26, 0.729, 3.857], [0.003, 2.906, 3.856], [-1.255, 3.634, 4.368], [-2.514, 5.817, 4.369], [2.521, 1.453, 4.365], [5.04, 1.459, 4.368], [3.78, 3.635, 4.368], [0.0, 1.453, 4.37], [0.004, 5.815, 4.366], [1.259, 3.635, 4.366], [2.525, 5.813, 4.369], [5.043, 1.458, 5.915], [-2.512, 5.812, 5.92], [-1.255, 3.639, 5.92], [2.52, 1.455, 5.916], [3.779, 3.634, 5.92], [0.003, 1.454, 5.921], [2.527, 5.812, 5.915], [0.013, 5.819, 5.914], [1.26, 3.632, 5.917], [5.055, 0.008, 6.411], [0.004, 4.366, 6.413], [2.518, 4.353, 6.413], [-1.251, 6.54, 6.41], [3.775, 2.183, 6.412], [-2.51, 4.364, 6.432], [0.006, -0.0, 6.423], [-1.254, 2.185, 6.423], [1.257, 2.177, 6.422], [5.066, 0.017, 7.991], [2.526, 4.36, 7.998], [3.782, 2.185, 7.998], [-0.0, 4.375, 8.004], [-1.246, 6.532, 8.0], [0.005, -0.007, 7.998], [-1.26, 2.186, 7.999], [1.243, 2.17, 8.01], [5.035, 4.359, 8.035], [1.277, 5.135, 8.394], [3.826, 0.717, 8.394], [-1.252, 5.092, 8.449], [3.774, 5.065, 8.48], [5.016, 2.915, 8.479], [2.503, 2.898, 8.467], [1.254, 0.708, 8.481], [-0.017, 2.911, 8.48], [6.312, 0.736, 8.513], [1.176, 3.965, 10.125], [2.762, 1.209, 10.124], [3.702, 6.159, 10.364], [5.926, 2.313, 10.369], [-1.166, 5.136, 11.186], [0.694, 1.855, 11.775], [0.712, 6.238, 11.838], [2.617, 2.957, 12.061], [2.064, 0.361, 12.702], [0.095, 3.793, 12.703], [4.167, 1.64, 12.866], [2.227, 4.964, 12.848], [4.855, 4.283, 13.362], [6.645, 0.91, 13.616], [1.968, 2.585, 14.438], [0.094, 5.886, 14.429], [1.231, -0.045, 14.997], [-0.674, 3.283, 14.941], [2.934, 5.277, 15.197], [4.837, 2.099, 15.192], [-1.888, 4.69, 16.266], [0.014, 1.512, 16.262], [3.623, 3.506, 16.517], [5.494, 0.293, 16.461], [2.854, 0.903, 17.029], [0.981, 4.204, 17.02], [3.858, 5.879, 17.841], [5.648, 2.506, 18.096]]}}, {"contact_face": "(100)", "contact_strains_percent": [-5.3, -5.3], "area_angstrom2": 49.4, "formula": "C162Ni16Sc20Si16", "electron_barrier_eV": 4.02, "hole_barrier_eV": 1.28, "interface_energy_J_per_m2": 2.88, "k_mesh": [4, 4, 1], "largest_force_eV_per_angstrom": 0.345, "relaxation_settled": true, "thickest_mixed_layer_angstrom": 0.0, "contact_atoms": 52, "contact_atoms_over_3.6_angstrom_from_the_semiconductors": 36, "structure_from_the_learned_potential": {"lattice_angstrom": [[7.553, 0.0, 0.0], [-3.777, 6.541, 0.0], [-4.435, 2.189, 34.472]], "species": ["Ni", "Ni", "Si", "Si", "Si", "Si", "Ni", "Ni", "Sc", "Sc", "Sc", "Sc", "C", "C", "C", "C", "C", "C", "C", "C", "C", "C", "C", "C", "C", "C", "C", "C", "C", "C", "C", "C", "C", "C", "C", "C", "C", "C", "C", "C", "C", "C", "C", "C", "C", "C", "C", "C", "C", "C", "C", "C", "C", "C", "C", "C", "C", "C", "C", "C", "C", "C", "C", "C", "C", "C", "C", "C", "C", "C", "C", "C", "C", "C", "C", "C", "C", "C", "C", "C", "C", "C", "C", "C", "C", "C", "C", "C", "C", "C", "C", "C", "C", "C", "C", "C", "C", "C", "C", "C", "C", "C", "C", "C", "C", "C", "C", "C", "C", "C", "C", "C", "C", "C", "C", "C", "C", "C", "C", "C", "C", "C", "C", "C", "C", "C", "C", "C", "C", "C", "C", "C", "C", "C", "C", "C", "C", "C", "C", "C", "C", "C", "C", "C", "C", "C", "C", "C", "C", "C", "C", "C", "C", "C", "C", "C", "C", "C", "C", "C", "C", "C", "C", "C", "C", "C", "C", "C", "C", "C", "C", "C", "C", "C", "Sc", "Sc", "Sc", "Sc", "Ni", "Ni", "Si", "Si", "Si", "Si", "Ni", "Ni", "Sc", "Sc", "Sc", "Sc", "Ni", "Ni", "Si", "Si", "Si", "Si", "Ni", "Ni", "Sc", "Sc", "Sc", "Sc", "Ni", "Ni", "Si", "Si", "Si", "Si", "Ni", "Ni", "Sc", "Sc", "Sc", "Sc"], "cartesian_positions_angstrom": [[-1.891, 5.552, -12.882], [1.885, 5.553, -12.879], [-0.003, 4.432, -12.418], [3.773, 4.447, -12.395], [1.898, 1.121, -11.974], [5.649, 1.123, -11.971], [-0.003, 2.251, -11.936], [3.773, 2.281, -11.913], [-1.796, 3.587, -10.38], [1.788, 3.577, -10.379], [-0.0, 6.319, -10.356], [-0.004, 0.111, -10.16], [-1.252, 5.099, -8.519], [1.252, 5.097, -8.524], [-0.001, 2.914, -8.508], [3.781, 5.069, -8.5], [6.275, 0.734, -8.469], [1.275, 0.736, -8.468], [2.522, 2.893, -8.442], [5.03, 2.905, -8.448], [3.786, 0.742, -8.426], [-0.001, 1.462, -8.042], [-1.255, 3.638, -8.019], [2.516, 5.809, -8.024], [1.258, 3.638, -8.019], [-2.513, 5.815, -8.02], [0.004, 5.818, -8.001], [3.775, 3.63, -8.004], [2.521, 1.448, -8.004], [5.042, 1.465, -8.003], [2.522, 5.81, -6.422], [-1.254, 3.634, -6.42], [1.25, 3.638, -6.417], [0.001, 1.452, -6.424], [-2.518, 5.817, -6.421], [0.003, 5.809, -6.417], [3.785, 3.644, -6.411], [2.512, 1.453, -6.409], [5.037, 1.446, -6.41], [3.777, 6.542, -5.923], [2.518, -0.003, -5.917], [1.254, 2.179, -5.914], [-2.509, 4.369, -5.906], [5.043, -0.006, -5.914], [-0.004, 4.362, -5.912], [-1.257, 2.174, -5.916], [2.518, 4.359, -5.919], [3.776, 2.184, -5.916], [-1.266, 6.547, -4.37], [0.0, 4.356, -4.365], [3.772, 6.539, -4.372], [-2.503, 4.357, -4.36], [5.026, -0.002, -4.368], [1.265, 2.186, -4.365], [3.778, 2.182, -4.372], [2.52, 4.369, -4.371], [6.296, 2.18, -4.365], [5.037, 2.903, -3.854], [3.786, 5.086, -3.859], [6.289, 0.723, -3.859], [0.003, 2.902, -3.852], [-1.251, 5.096, -3.852], [1.249, 0.73, -3.856], [2.523, 2.916, -3.857], [1.259, 5.086, -3.853], [3.771, 0.73, -3.854], [5.036, 2.907, -2.313], [3.777, 5.088, -2.313], [6.294, 0.727, -2.313], [0.0, 2.907, -2.313], [-1.259, 5.088, -2.313], [1.259, 0.727, -2.313], [2.518, 2.907, -2.313], [1.259, 5.088, -2.313], [3.777, 0.727, -2.313], [-1.259, 3.634, -1.799], [-2.518, 5.814, -1.799], [0.0, 1.454, -1.799], [1.259, 3.634, -1.799], [0.0, 5.814, -1.799], [2.518, 1.454, -1.799], [3.777, 3.634, -1.799], [2.518, 5.814, -1.799], [5.036, 1.454, -1.799], [-1.259, 3.634, -0.257], [-2.518, 5.814, -0.257], [0.0, 1.454, -0.257], [1.259, 3.634, -0.257], [0.0, 5.814, -0.257], [2.518, 1.454, -0.257], [3.777, 3.634, -0.257], [2.518, 5.814, -0.257], [5.036, 1.454, -0.257], [0.0, 4.361, 0.257], [-1.259, 6.541, 0.257], [1.259, 2.18, 0.257], [2.518, 4.361, 0.257], [1.259, 6.541, 0.257], [3.777, 2.18, 0.257], [5.036, 4.361, 0.257], [0.0, 0.0, 0.257], [-1.259, 2.18, 0.257], [0.0, 4.361, 1.799], [-1.259, 6.541, 1.799], [1.259, 2.18, 1.799], [2.518, 4.361, 1.799], [1.259, 6.541, 1.799], [3.777, 2.18, 1.799], [5.036, 4.361, 1.799], [0.0, 0.0, 1.799], [-1.259, 2.18, 1.799], [1.259, 5.088, 2.313], [3.777, 0.727, 2.313], [2.518, 2.907, 2.313], [3.777, 5.088, 2.313], [6.294, 0.727, 2.313], [5.036, 2.907, 2.313], [-1.259, 5.088, 2.313], [1.259, 0.727, 2.313], [0.0, 2.907, 2.313], [1.262, 5.09, 3.854], [3.775, 0.723, 3.852], [2.525, 2.906, 3.857], [3.777, 5.083, 3.858], [6.3, 0.732, 3.854], [5.041, 2.91, 3.852], [-1.256, 5.091, 3.859], [1.259, 0.73, 3.855], [0.0, 2.914, 3.851], [0.004, 5.814, 4.372], [1.262, 3.634, 4.359], [5.034, 1.454, 4.357], [2.521, 1.451, 4.368], [-1.258, 3.635, 4.372], [3.784, 3.63, 4.379], [2.52, 5.819, 4.369], [-2.52, 5.817, 4.367], [0.002, 1.463, 4.366], [1.26, 3.635, 5.901], [0.006, 5.817, 5.917], [2.526, 5.816, 5.917], [2.521, 1.453, 5.914], [5.036, 1.452, 5.902], [3.783, 3.628, 5.93], [-1.253, 3.634, 5.922], [0.002, 1.456, 5.912], [-2.515, 5.816, 5.917], [0.003, 4.365, 6.41], [2.522, 0.0, 6.416], [3.782, 6.548, 6.416], [1.261, 2.179, 6.405], [5.042, 0.01, 6.416], [2.52, 4.361, 6.405], [5.043, 4.364, 6.419], [3.787, 2.166, 6.424], [6.287, 2.172, 6.414], [0.013, 4.36, 7.998], [1.258, 2.192, 7.992], [2.529, 4.36, 7.992], [2.52, 0.005, 8.012], [5.04, 0.007, 8.002], [7.559, 0.012, 8.013], [3.794, 2.185, 8.02], [6.291, 2.18, 8.014], [5.042, 4.358, 8.031], [1.272, 5.079, 8.423], [2.516, 2.914, 8.432], [3.766, 5.088, 8.456], [0.006, 2.915, 8.444], [-1.23, 5.082, 8.463], [1.267, 0.755, 8.493], [5.043, 2.913, 8.508], [3.778, 0.722, 8.512], [6.299, 0.719, 8.517], [-2.535, 5.704, 10.157], [1.227, 6.035, 10.362], [-0.765, 2.254, 10.377], [3.211, 2.236, 10.378], [1.227, 3.538, 11.904], [5.002, 3.569, 11.938], [3.104, 4.693, 11.979], [-0.65, 4.691, 11.989], [1.223, 1.374, 12.396], [5.001, 1.39, 12.416], [3.113, 0.268, 12.873], [6.887, 0.269, 12.87], [1.226, 5.247, 13.879], [-2.552, 5.255, 13.866], [-0.663, 2.723, 13.926], [3.114, 2.724, 13.924], [1.225, 1.176, 14.898], [5.0, 1.18, 14.93], [-0.663, 6.572, 15.276], [3.112, 6.573, 15.274], [1.225, 3.292, 15.856], [5.001, 3.299, 15.859], [-0.664, 4.457, 16.245], [3.11, 4.457, 16.239], [1.227, 6.057, 17.19], [-2.552, 6.057, 17.185], [-0.662, 1.957, 17.282], [3.116, 1.957, 17.286], [1.225, 3.558, 18.235], [5.006, 3.559, 18.237], [-0.662, 4.724, 18.622], [3.115, 4.716, 18.618], [1.225, 1.439, 19.194], [5.002, 1.442, 19.195], [3.114, 0.301, 19.591], [6.89, 0.295, 19.556], [1.227, 5.284, 20.552], [-2.551, 5.284, 20.552], [-0.66, 2.77, 20.593], [3.114, 2.765, 20.607]]}, "structure_relaxed_in_r2scan": {"lattice_angstrom": [[7.553, 0.0, 0.0], [-3.777, 6.541, 0.0], [-4.432, 2.192, 34.291]], "species": ["Ni", "Ni", "Si", "Si", "Si", "Si", "Ni", "Ni", "Sc", "Sc", "Sc", "Sc", "C", "C", "C", "C", "C", "C", "C", "C", "C", "C", "C", "C", "C", "C", "C", "C", "C", "C", "C", "C", "C", "C", "C", "C", "C", "C", "C", "C", "C", "C", "C", "C", "C", "C", "C", "C", "C", "C", "C", "C", "C", "C", "C", "C", "C", "C", "C", "C", "C", "C", "C", "C", "C", "C", "C", "C", "C", "C", "C", "C", "C", "C", "C", "C", "C", "C", "C", "C", "C", "C", "C", "C", "C", "C", "C", "C", "C", "C", "C", "C", "C", "C", "C", "C", "C", "C", "C", "C", "C", "C", "C", "C", "C", "C", "C", "C", "C", "C", "C", "C", "C", "C", "C", "C", "C", "C", "C", "C", "C", "C", "C", "C", "C", "C", "C", "C", "C", "C", "C", "C", "C", "C", "C", "C", "C", "C", "C", "C", "C", "C", "C", "C", "C", "C", "C", "C", "C", "C", "C", "C", "C", "C", "C", "C", "C", "C", "C", "C", "C", "C", "C", "C", "C", "C", "C", "C", "C", "C", "C", "C", "C", "C", "Sc", "Sc", "Sc", "Sc", "Ni", "Ni", "Si", "Si", "Si", "Si", "Ni", "Ni", "Sc", "Sc", "Sc", "Sc", "Ni", "Ni", "Si", "Si", "Si", "Si", "Ni", "Ni", "Sc", "Sc", "Sc", "Sc", "Ni", "Ni", "Si", "Si", "Si", "Si", "Ni", "Ni", "Sc", "Sc", "Sc", "Sc"], "cartesian_positions_angstrom": [[-1.928, 5.556, -12.755], [1.921, 5.566, -12.77], [0.005, 4.446, -12.407], [3.771, 4.414, -12.246], [1.896, 1.119, -11.791], [5.656, 1.115, -11.781], [-0.008, 2.276, -11.851], [3.774, 2.262, -11.692], [-1.758, 3.612, -10.326], [1.742, 3.606, -10.323], [-0.006, 6.245, -10.296], [0.011, 0.025, -10.132], [-1.264, 5.1, -8.504], [1.251, 5.096, -8.503], [-0.005, 2.917, -8.494], [3.769, 5.055, -8.476], [6.266, 0.727, -8.441], [1.277, 0.728, -8.442], [2.532, 2.902, -8.429], [5.015, 2.897, -8.436], [3.77, 0.754, -8.424], [-0.006, 1.46, -8.056], [-1.258, 3.638, -8.001], [2.507, 5.811, -8.005], [1.248, 3.636, -8.002], [-2.523, 5.811, -8.004], [-0.005, 5.815, -7.988], [3.775, 3.625, -7.992], [2.516, 1.464, -8.022], [5.027, 1.46, -8.02], [2.516, 5.812, -6.421], [-1.258, 3.637, -6.423], [1.253, 3.643, -6.422], [0.002, 1.452, -6.422], [-2.524, 5.812, -6.422], [-0.0, 5.819, -6.417], [3.775, 3.641, -6.411], [2.512, 1.453, -6.414], [5.038, 1.46, -6.413], [3.773, 6.538, -5.921], [2.513, 0.0, -5.917], [1.26, 2.189, -5.93], [-2.516, 4.36, -5.915], [5.036, 0.008, -5.918], [-0.005, 4.365, -5.923], [-1.259, 2.185, -5.927], [2.514, 4.361, -5.915], [3.772, 2.183, -5.922], [-1.256, 6.544, -4.367], [-0.001, 4.366, -4.368], [3.774, 6.546, -4.369], [-2.511, 4.359, -4.368], [5.037, -0.001, -4.366], [1.256, 2.182, -4.372], [3.772, 2.184, -4.37], [2.521, 4.366, -4.367], [6.3, 2.184, -4.37], [5.036, 2.906, -3.857], [3.784, 5.09, -3.858], [6.295, 0.731, -3.858], [0.002, 2.913, -3.857], [-1.259, 5.091, -3.854], [1.257, 0.728, -3.859], [2.512, 2.914, -3.856], [1.259, 5.087, -3.856], [3.779, 0.73, -3.856], [5.036, 2.907, -2.313], [3.777, 5.088, -2.313], [6.294, 0.727, -2.313], [0.0, 2.907, -2.313], [-1.259, 5.088, -2.313], [1.259, 0.727, -2.313], [2.518, 2.907, -2.313], [1.259, 5.088, -2.313], [3.777, 0.727, -2.313], [-1.259, 3.634, -1.799], [-2.518, 5.814, -1.799], [0.0, 1.454, -1.799], [1.259, 3.634, -1.799], [0.0, 5.814, -1.799], [2.518, 1.454, -1.799], [3.777, 3.634, -1.799], [2.518, 5.814, -1.799], [5.036, 1.454, -1.799], [-1.259, 3.634, -0.257], [-2.518, 5.814, -0.257], [0.0, 1.454, -0.257], [1.259, 3.634, -0.257], [0.0, 5.814, -0.257], [2.518, 1.454, -0.257], [3.777, 3.634, -0.257], [2.518, 5.814, -0.257], [5.036, 1.454, -0.257], [0.0, 4.361, 0.257], [-1.259, 6.541, 0.257], [1.259, 2.18, 0.257], [2.518, 4.361, 0.257], [1.259, 6.541, 0.257], [3.777, 2.18, 0.257], [5.036, 4.361, 0.257], [0.0, 0.0, 0.257], [-1.259, 2.18, 0.257], [0.0, 4.361, 1.799], [-1.259, 6.541, 1.799], [1.259, 2.18, 1.799], [2.518, 4.361, 1.799], [1.259, 6.541, 1.799], [3.777, 2.18, 1.799], [5.036, 4.361, 1.799], [0.0, 0.0, 1.799], [-1.259, 2.18, 1.799], [1.259, 5.088, 2.313], [3.777, 0.727, 2.313], [2.518, 2.907, 2.313], [3.777, 5.088, 2.313], [6.294, 0.727, 2.313], [5.036, 2.907, 2.313], [-1.259, 5.088, 2.313], [1.259, 0.727, 2.313], [0.0, 2.907, 2.313], [1.263, 5.095, 3.855], [3.783, 0.724, 3.855], [2.518, 2.906, 3.855], [3.784, 5.09, 3.86], [6.297, 0.733, 3.853], [5.037, 2.907, 3.859], [-1.261, 5.087, 3.856], [1.261, 0.735, 3.859], [0.006, 2.914, 3.859], [-0.002, 5.812, 4.366], [1.265, 3.643, 4.371], [5.038, 1.454, 4.368], [2.527, 1.454, 4.368], [-1.259, 3.636, 4.369], [3.778, 3.634, 4.368], [2.523, 5.822, 4.368], [-2.512, 5.82, 4.368], [-0.002, 1.46, 4.368], [1.263, 3.634, 5.922], [-0.002, 5.813, 5.918], [2.517, 5.819, 5.921], [2.521, 1.465, 5.916], [5.043, 1.456, 5.923], [3.777, 3.635, 5.928], [-1.256, 3.638, 5.927], [0.004, 1.451, 5.916], [-2.511, 5.82, 5.921], [0.001, 4.362, 6.416], [2.52, 0.013, 6.418], [3.783, 6.541, 6.424], [1.258, 2.179, 6.417], [5.031, 0.002, 6.418], [2.522, 4.366, 6.414], [5.036, 4.367, 6.425], [3.785, 2.181, 6.42], [6.301, 2.183, 6.417], [0.002, 4.358, 8.022], [1.265, 2.196, 7.995], [2.519, 4.362, 8.021], [2.525, 0.009, 8.005], [5.042, 0.004, 7.99], [7.555, 0.008, 8.005], [3.786, 2.188, 8.004], [6.294, 2.183, 8.0], [5.039, 4.359, 8.058], [1.26, 5.065, 8.425], [2.504, 2.926, 8.432], [3.758, 5.093, 8.441], [0.024, 2.92, 8.437], [-1.235, 5.095, 8.442], [1.263, 0.764, 8.475], [5.041, 2.902, 8.498], [3.783, 0.725, 8.499], [6.298, 0.722, 8.506], [-2.538, 5.794, 10.137], [1.255, 6.112, 10.299], [-0.766, 2.22, 10.331], [3.276, 2.218, 10.329], [1.247, 3.56, 11.745], [5.03, 3.546, 11.866], [3.125, 4.704, 11.809], [-0.633, 4.709, 11.802], [1.25, 1.406, 12.263], [5.016, 1.376, 12.417], [3.101, 0.257, 12.791], [6.948, 0.267, 12.773], [1.244, 5.264, 13.746], [-2.54, 5.244, 13.748], [-0.634, 2.743, 13.837], [3.12, 2.744, 13.841], [1.247, 1.188, 14.792], [5.019, 1.212, 14.932], [-0.645, 6.586, 15.18], [3.134, 6.591, 15.169], [1.243, 3.296, 15.771], [5.021, 3.318, 15.783], [-0.637, 4.47, 16.151], [3.129, 4.472, 16.141], [1.243, 6.052, 17.093], [-2.537, 6.047, 17.096], [-0.656, 1.963, 17.222], [3.124, 1.968, 17.22], [1.224, 3.546, 18.166], [5.01, 3.544, 18.175], [-0.656, 4.719, 18.545], [3.119, 4.699, 18.533], [1.231, 1.43, 19.134], [5.007, 1.426, 19.144], [3.117, 0.287, 19.525], [6.897, 0.263, 19.386], [1.219, 5.27, 20.476], [-2.53, 5.269, 20.472], [-0.655, 2.756, 20.571], [3.127, 2.771, 20.563]]}}], "notes_on_the_results": {"notes": ["the search could add or remove atoms at the chemical potentials given, as if from a reservoir, and the interface energy includes what that gained; had the two crystals been their only source, with pure elements left over, the same cells would give 4.31 J/m², or less if those elements reacted in turn"]}, "run_times": ["structure search with the learned potential PET-MAD, 2 runs (202 to 214 atoms): 1,011 to 1,568 s each on 16 vCPUs (AMD EPYC, Intel Xeon).", "r²SCAN relaxation in our DFT code, 2 runs (202 to 214 atoms): 259 to 323 s each on 16 vCPUs (AMD EPYC, Intel Xeon).", "r²SCAN single point in our DFT code (202 atoms): 739 s on 16 vCPUs (Intel Xeon).", "r²SCAN single point in our DFT code (214 atoms): 100 s on 16 vCPUs (AMD EPYC)."]}